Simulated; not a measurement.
{"formula": "CaY2GaO", "space_group": "P4/mmm", "property": "Bader charges", "method": {"name": "r²SCAN, with Bader's analysis of the density", "program": "our DFT code", "known_error": "In our tests on over 100 crystals, our DFT code's and VASP's mean charges of an element differed by 0.01 e in the median, and by about 0.3 e at most, in perchlorates, where our DFT code's match a calculation with all the electrons."}, "notes": ["A Bader charge is not an oxidation state: in a salt it's usually smaller, and in an alloy it also counts how the atoms share the space.", "Our own script averages the atoms' charges, and gives any maximum of the density on a bond between two like atoms of a non-metal or metalloid to those atoms.", "Electrons between the atoms, as in an electride, count as an atom's unless the density has a maximum there."], "structure": {"cell": {"a": 4.711, "c": 4.671}, "sites": [["Ca", "1a", 0, 0, 0], ["Y", "2e", 0, 0.5, 0.5], ["Ga", "1c", 0.5, 0.5, 0], ["O", "1b", 0, 0, 0.5]], "relaxed_in": "r²SCAN", "starting_structure": "a calculated one from the Alexandria database"}, "values": {"mean_charges_e": {"Ca": 1.24, "Y": 1.38, "Ga": -2.43, "O": -1.58}, "mean_basin_volumes_Å3": {"Ca": 13.8, "Y": 18.2, "Ga": 40.2, "O": 13.1}}, "ground_state": {"method": "r²SCAN", "program": "our DFT code", "energy_above_hull_meV_per_atom": 78, "magnetic_order": "none"}, "run_times": {"this_property": ["Our DFT code, r²SCAN single point with Bader charges (5 atoms, 864 k-points): 17 s on 4 vCPUs (Intel Xeon)."]}}